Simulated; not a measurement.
{"formula": "Sc2IrGa3", "space_group": "P6_3/mmc", "property": "plasma frequency and Fermi velocity", "method": {"name": "r²SCAN", "program": "The DFT code and BoltzTraP2 26.3.1", "known_error": "In our tests on 28 metals, its plasma frequencies missed the measured ones by 13% in the median and were mostly too high, most of all in the magnets Fe and FeSn, at 1.7 and 2.6 times the measured."}, "notes": ["BoltzTraP2 interpolated the bands from 1440 irreducible k-points. The sums over the Fermi surface are at 300 K, without spin–orbit coupling. The plasma frequency is Drude's, unscreened. All electrons are taken to have one mean free path λ, which isn't calculated. Correlations that make electrons heavier are left out."], "caution": "Some of these results are doubtful; see the notes after them.", "values": {"plasma_frequency_eV": 0.87, "rms_fermi_velocity_1e5_m_per_s": 1.76, "resistivity_times_mean_free_path_1e-16_ohm_m2": 150, "lowest_plasma_frequency_eV": 0.78, "highest_plasma_frequency_eV": 1.02, "resistivity_times_mean_free_path_along_best_axis_1e-16_ohm_m2": 129, "resistivity_times_mean_free_path_along_worst_axis_1e-16_ohm_m2": 164}, "structure": {"cell": {"a": 5.236, "c": 8.379}, "sites": [["Sc", "4f", "1/3", "2/3", 0.0534], ["Ir", "2a", 0, 0, 0], ["Ga", "6h", 0.831, 0.662, 0.25]], "relaxed_in": "r²SCAN", "starting_structure": "a calculated one from the Open Quantum Materials Database"}, "ground_state": {"method": "r²SCAN", "program": "dft", "energy_above_hull_meV_per_atom": 24, "magnetic_order": "none"}, "notes_on_the_results": {"notes": ["The plasma frequency is 0.78 eV in the ab plane and 1.02 along c, with a root mean square of 0.87. On their own k-mesh, these sums have 0.15 states per eV and atom at the Fermi level.", "The resistivity times λ is 164 × 10⁻¹⁶ Ω m² in the ab plane and 129 along c, with a harmonic mean of 150.", "In this method it has few carriers, whose number rests on a slight overlap of the bands, so these figures are only rough.", "The remaining notes are on the crystal's structure and ground state.", "The ground state's bands, in r²SCAN, touch or overlap only slightly, and that functional can close a real gap.", "Spin–orbit coupling takes the ground state's density of states at the Fermi level from 0.16 to 0.19 per eV per atom."]}, "run_times": {"this_property": ["r²SCAN single point with band energies (12 atoms, 320 k-points, bands at 48 k-points): 21 s on 4 vCPUs (AMD EPYC).", "r²SCAN single point with band energies, 8 runs (12 atoms, 320 k-points): from 10 s (bands at 105 k-points) to 24 s (bands at 320 k-points) on 16 vCPUs (AMD EPYC), summing to 2.6 min.", "BoltzTraP2, band interpolation and Boltzmann transport, 5 runs (12 atoms, 7 bands): from 3 s (48 irreducible k-points) to 22 s (1,440 irreducible k-points) on 4 vCPUs (AMD EPYC), summing to 37 s.", "Together these used 45 vCPU-minutes."]}}